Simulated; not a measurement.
{"formula": "CaCr2As2", "space_group": "I4/mmm", "property": "relaxed structure and formation energy", "method": {"name": "r²SCAN", "program": "dft", "known_error": "On magnetic metals in our tests, it missed measured formation enthalpies by 0.08 eV per atom and volumes by 2% on average. Its competing phases and elements may have used any of our builds. Put on one zero, their energies agreed within 0.13 meV per atom in nine of ten, but about one magnetic run in fifty ended in another state."}, "notes": ["A learned potential took the relaxation's first steps, and DFT finished it. No distortion of lower symmetry was looked for, except any that an order of spins or orbitals brings, so the crystal may be unstable against one.", "The hull is built from a list of measured and predicted phases of these elements, in the same method. Most of those were relaxed by a learned potential and then loosely by DFT, which in a few left the potential's cell as it was.", "In our tests the cohesive energies of 22 transition metals missed by 0.4 eV per atom on average, and a compound carries its elements' errors in proportion.", "The states at the Fermi level are averaged over about 0.1 eV.", "Our list of phases has no other structure of this formula, so none was compared.", "r²SCAN puts the magnetic metals Cr, Fe and Co too low in energy beside many of their compounds, so one that has been made can seem unstable, most of all where that element is among its competing phases. In our tests, the formation energies of CoSb, Co₂P, Zr₂Co, HfCo₂, FeGe, FeSi and Cr₃Si lay about 0.1 to 0.2 eV per atom above measured ones, but those of Pt's alloys with Cr or Fe (CrPt₃, FePt, FePt₃ and Fe₃Pt) lay about as far below.", "r²SCAN can give a metal moments that are too large, or that the real one lacks, and can choose the wrong order.", "r²SCAN's large moments on Cr made several metals' volumes over 5% too large in our tests."], "values": {"formation_energy_eV_per_atom": -0.646, "energy_above_hull_meV_per_atom": 36, "cohesive_energy_eV_per_atom": 3.61, "band_gap_eV": 0.0, "states_at_fermi_level_per_eV_per_atom": 0.48, "unenhanced_sommerfeld_coefficient_mJ_per_K2_per_mol_of_atoms": 1.14, "density_g_per_cm3": 5.03, "volume_Å3_per_atom": 19.41, "magnetic_order": "antiferromagnetic", "kind_of_order_is_decided_in_this_method": true, "net_moment_μB_per_formula_unit": 0.0, "dimensions_of_bonding": 3, "is_polar": false, "nearest_neighbours_Å": {"Cr–As": 2.51, "Ca–As": 3.22}, "neighbours": {"Ca": "8 As at 3.22 Å [distorted CaAs₈ cube]", "Cr": "4 As at 2.51 Å and 4 Cr at 2.84 Å [CrAs₄ tetrahedron]", "As": "4 Cr at 2.51 Å and 4 Ca at 3.22 Å"}, "shortest_distances_of_other_pairs_Å": {"Ca–Cr": 3.62}, "lowest_mixture_of_other_formulas": [{"formula": "CrAs", "space_group": "P6_3/mmc", "share_of_atoms": 0.5, "formation_energy_eV_per_atom": -0.404, "structure_is_from": "the Materials Project"}, {"formula": "Ca4As3", "space_group": "Pbam", "share_of_atoms": 0.35, "formation_energy_eV_per_atom": -1.372, "structure_is_from": "the Materials Project"}, {"formula": "Cr", "share_of_atoms": 0.15}], "energy_above_that_mixture_meV_per_atom": 36}, "structure": {"cell": {"a": 4.016, "c": 12.034}, "sites": [["Ca", "2a", 0, 0, 0], ["Cr", "4d", 0, 0.5, 0.25], ["As", "4e", 0, 0, 0.3748]], "relaxed_in": "r²SCAN", "before_relaxation": {"source": "a calculated one from the Open Quantum Materials Database", "space_group": "I4/mmm", "cell": {"a": 4.088, "c": 11.01}, "sites": [["Ca", "2a", 0, 0, 0], ["Cr", "4d", 0, 0.5, 0.25], ["As", "4e", 0, 0, 0.3677]]}}, "notes_on_the_results": {"notes": ["Through its 8 As, Ca shares faces with 4 Ca, edges with 4 Ca and 8 Cr, and corners with 16 Cr. Through its 4 As, Cr shares edges with 4 Ca and 4 Cr, and corners with 8 Ca and 4 Cr (Cr–As–Cr 106°).", "The formation energy is relative to fcc Ca, antiferromagnetic bcc Cr and black As (not its usual form).", "The relaxed crystal is itself among the listed phases, one built by analogy."]}, "run_times": {"relaxation_and_ground_state": ["The learned potential PET-OMat, first guess at the structure, which DFT may not use (5 atoms): 12 s on 4 vCPUs (AMD EPYC).", "r²SCAN single point, 24 runs: from 6 s (5 atoms, 100 k-points, spin-polarised) to 21 s (10 atoms, 432 k-points, spin-polarised) on 4 vCPUs (AMD EPYC), summing to 4.8 min.", "r²SCAN single point, 4 runs (spin-polarised, light settings): from 9 s (10 atoms, 288 k-points) to 16 s (20 atoms, 128 k-points) on 16 vCPUs (AMD EPYC), summing to 49 s.", "r²SCAN relaxation, 2 runs (5 atoms, 400 k-points, spin-polarised): 17 s (6 steps) and 21 s (7 steps) on 4 vCPUs (AMD EPYC).", "r²SCAN relaxation, 3 runs (10 atoms, spin-polarised): from 9 s (196 k-points, 5 steps) to 14 s (200 k-points, 7 steps) on 16 vCPUs (AMD EPYC), summing to 32 s.", "r²SCAN single point with band energies (10 atoms, 432 k-points, bands at 115 k-points, spin-polarised): 18 s on 16 vCPUs (AMD EPYC).", "Together these used 49 vCPU-minutes."]}}